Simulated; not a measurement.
{"series": "AlN with 8 Sc on cation sites, in a cell of 48 formula units, stress-free", "what_changes": "the dopants' arrangement", "about": "These values are gathered from the members' own records, and the series may have further members that aren't given here. A pair of members is compared in the methods that have both. The methods disagree on it if two put it in opposite orders, each by more than any stated margin, and it's otherwise too close to tell if one is within that margin. Signs are counted likewise. A percentage is null where the mean size is within the margin. Agreement between methods doesn't show that they're right.", "quantities": [{"quantity": "the rock salt phase's energy over the wurtzite phase's, in meV per formula unit", "methods_and_checks": ["DFT, from structures that the learned potential PET-MAD proposed. Each semilocal functional has its own relaxations, and any other method is a single point on those of r²SCAN+rVV10. Rock salt's cations are always quasi-random. The nearest checks against measurements follow, for r²SCAN+rVV10. The dopant's share past which rock salt is lower than wurtzite, against where it first appears in films: 33% off on 4 values (mark 25%). This missed our marks. It's 49% against 35 to 40% in AlScN, 37% against 58% in ZnMgO, and 19% against 30% in AlCrN."], "members": [{"member": "in quasi-random arrangement 1", "r²SCAN+rVV10": 206.4, "r²SCAN": 250.1, "PBEsol": 118.4, "LDA": 99.6, "HSE06": 204.3}, {"member": "in quasi-random arrangement 2", "r²SCAN+rVV10": 215.3, "r²SCAN": 259.0, "PBEsol": 126.7, "LDA": 108.3, "HSE06": 212.8}, {"member": "in quasi-random arrangement 3", "r²SCAN+rVV10": 197.4, "r²SCAN": 241.2, "PBEsol": 110.9, "LDA": 91.8, "HSE06": 195.5}, {"member": "in quasi-random arrangement 4", "r²SCAN+rVV10": 200.5, "r²SCAN": 244.2, "PBEsol": 113.5, "LDA": 94.5, "HSE06": 198.6}, {"member": "filling adjacent basal planes in turn", "r²SCAN+rVV10": 173.5, "r²SCAN": 217.6, "PBEsol": 92.1, "LDA": 72.8, "HSE06": 171.0}, {"member": "confined to every second basal plane", "r²SCAN+rVV10": 194.5, "r²SCAN": 238.3, "PBEsol": 108.7, "LDA": 89.7, "HSE06": 192.3}, {"member": "filling whole columns along c", "r²SCAN+rVV10": 225.9, "r²SCAN": 269.5, "PBEsol": 134.8, "LDA": 116.3, "HSE06": 223.4}], "agreement": {"margin": 2.0, "all methods": {"on_each_member's_sign": {"agree": 7, "disagree": 0}, "on_each_pair's_order": {"agree": 21, "disagree": 0}}, "r²SCAN against r²SCAN+rVV10": {"on_each_member's_sign": {"agree": 7, "disagree": 0}, "on_each_pair's_order": {"agree": 21, "disagree": 0}, "mean_difference": 43.8, "mean_absolute_difference_as_percent_of_the_mean_size": 21.7, "mean_absolute_difference_in_changes_between_members_as_percent_of_their_mean_size": 0.9}, "PBEsol against r²SCAN+rVV10": {"on_each_member's_sign": {"agree": 7, "disagree": 0}, "on_each_pair's_order": {"agree": 21, "disagree": 0}, "mean_difference": -86.9, "mean_absolute_difference_as_percent_of_the_mean_size": 43.0, "mean_absolute_difference_in_changes_between_members_as_percent_of_their_mean_size": 17.4}, "LDA against r²SCAN+rVV10": {"on_each_member's_sign": {"agree": 7, "disagree": 0}, "on_each_pair's_order": {"agree": 21, "disagree": 0}, "mean_difference": -106.0, "mean_absolute_difference_as_percent_of_the_mean_size": 52.4, "mean_absolute_difference_in_changes_between_members_as_percent_of_their_mean_size": 15.5}, "HSE06 against r²SCAN+rVV10": {"on_each_member's_sign": {"agree": 7, "disagree": 0}, "on_each_pair's_order": {"agree": 21, "disagree": 0}, "mean_difference": -2.23, "mean_absolute_difference_as_percent_of_the_mean_size": 1.1, "mean_absolute_difference_in_changes_between_members_as_percent_of_their_mean_size": 1.6}}}, {"quantity": "the wurtzite phase's gap, in eV", "methods_and_checks": ["DFT, from structures that the learned potential PET-MAD proposed. Each semilocal functional has its own relaxations, and any other method is a single point on those of r²SCAN+rVV10. The gap counts a defect's level. The nearest checks against measurements follow. The HSE06 gap, against AlScN, AlBN, AlYN and ZnMgO films: 12% off on 13 values (mark 10%); the changes are 39% off; 7 of 8 go the right way. This missed our marks."], "members": [{"member": "in quasi-random arrangement 1", "r²SCAN+rVV10": 4.26, "r²SCAN": 4.28, "PBEsol": 3.74, "LDA": 3.73, "HSE06": 5.16}, {"member": "in quasi-random arrangement 2", "r²SCAN+rVV10": 4.26, "r²SCAN": 4.28, "PBEsol": 3.77, "LDA": 3.78, "HSE06": 5.15}, {"member": "in quasi-random arrangement 3", "r²SCAN+rVV10": 4.34, "r²SCAN": 4.36, "PBEsol": 3.8, "LDA": 3.8, "HSE06": 5.23}, {"member": "in quasi-random arrangement 4", "r²SCAN+rVV10": 4.34, "r²SCAN": 4.36, "PBEsol": 3.84, "LDA": 3.84, "HSE06": 5.24}, {"member": "filling adjacent basal planes in turn", "r²SCAN+rVV10": 3.96, "r²SCAN": 3.98, "PBEsol": 3.53, "LDA": 3.5, "HSE06": 4.88}, {"member": "confined to every second basal plane", "r²SCAN+rVV10": 4.15, "r²SCAN": 4.18, "PBEsol": 3.68, "LDA": 3.68, "HSE06": 5.01}, {"member": "filling whole columns along c", "r²SCAN+rVV10": 3.98, "r²SCAN": 3.99, "PBEsol": 3.5, "LDA": 3.49, "HSE06": 4.89}], "agreement": {"margin": 0.03, "all methods": {"on_each_member's_sign": {"agree": 7, "disagree": 0}, "on_each_pair's_order": {"agree": 17, "disagree": 0, "too_close_to_tell": 4}}, "r²SCAN against r²SCAN+rVV10": {"on_each_member's_sign": {"agree": 7, "disagree": 0}, "on_each_pair's_order": {"agree": 18, "disagree": 0, "too_close_to_tell": 3}, "mean_difference": 0.02, "mean_absolute_difference_as_percent_of_the_mean_size": 0.5, "mean_absolute_difference_in_changes_between_members_as_percent_of_their_mean_size": 3.0}, "PBEsol against r²SCAN+rVV10": {"on_each_member's_sign": {"agree": 7, "disagree": 0}, "on_each_pair's_order": {"agree": 17, "disagree": 0, "too_close_to_tell": 4}, "mean_difference": -0.49, "mean_absolute_difference_as_percent_of_the_mean_size": 11.7, "mean_absolute_difference_in_changes_between_members_as_percent_of_their_mean_size": 22.8}, "LDA against r²SCAN+rVV10": {"on_each_member's_sign": {"agree": 7, "disagree": 0}, "on_each_pair's_order": {"agree": 17, "disagree": 0, "too_close_to_tell": 4}, "mean_difference": -0.496, "mean_absolute_difference_as_percent_of_the_mean_size": 11.8, "mean_absolute_difference_in_changes_between_members_as_percent_of_their_mean_size": 19.3}, "HSE06 against r²SCAN+rVV10": {"on_each_member's_sign": {"agree": 7, "disagree": 0}, "on_each_pair's_order": {"agree": 18, "disagree": 0, "too_close_to_tell": 3}, "mean_difference": 0.896, "mean_absolute_difference_as_percent_of_the_mean_size": 21.4, "mean_absolute_difference_in_changes_between_members_as_percent_of_their_mean_size": 11.7}}}, {"quantity": "the barrier to uniform reversal by the layered hexagonal structure, in meV per formula unit", "methods_and_checks": ["DFT, from structures that the learned potential PET-MAD proposed. Each semilocal functional has its own relaxations, and any other method is a single point on those of r²SCAN+rVV10. A barrier is its top over the starting state, so it leaves out the larger climb from any lower structure on the way. Barriers have no measured values. The nearest checks against measurements follow, for r²SCAN+rVV10. The steepest slope of a uniform reversal's energy against its polarisation, in stress-free cells, against alloy films' coercive fields: 4.0 times as large on 9 values (mark 50%). This missed our marks. In clamped AlScN it's 6 times. Films switch by nuclei and moving walls. That slope's relative changes, against those of coercive fields: the changes are 39% off; 12 of 14 go the right way. This met our marks."], "members": [{"member": "in quasi-random arrangement 1", "r²SCAN+rVV10": 149.4, "r²SCAN": 158.7, "PBEsol": 116.0, "LDA": 111.7, "HSE06": 146.9}, {"member": "in quasi-random arrangement 2", "r²SCAN+rVV10": 148.2, "r²SCAN": 157.4, "PBEsol": 115.4, "LDA": 111.3, "HSE06": 145.6}, {"member": "in quasi-random arrangement 3", "r²SCAN+rVV10": 146.3, "r²SCAN": 155.4, "PBEsol": 114.5, "LDA": 110.4, "HSE06": 143.9}, {"member": "in quasi-random arrangement 4", "r²SCAN+rVV10": 141.4, "r²SCAN": 150.4, "PBEsol": 110.1, "LDA": 105.9, "HSE06": 139.4}, {"member": "filling adjacent basal planes in turn", "r²SCAN+rVV10": 159.3, "r²SCAN": 168.1, "PBEsol": 128.2, "LDA": 125.1, "HSE06": 155.9}, {"member": "confined to every second basal plane", "r²SCAN+rVV10": 158.1, "r²SCAN": 167.5, "PBEsol": 124.0, "LDA": 120.1, "HSE06": 154.5}, {"member": "filling whole columns along c", "r²SCAN+rVV10": 166.9, "r²SCAN": 176.6, "PBEsol": 129.6, "LDA": 125.7, "HSE06": 163.0}], "agreement": {"margin": 2.0, "all methods": {"on_each_member's_sign": {"agree": 7, "disagree": 0}, "on_each_pair's_order": {"agree": 16, "disagree": 0, "too_close_to_tell": 5}}, "r²SCAN against r²SCAN+rVV10": {"on_each_member's_sign": {"agree": 7, "disagree": 0}, "on_each_pair's_order": {"agree": 18, "disagree": 0, "too_close_to_tell": 3}, "mean_difference": 9.21, "mean_absolute_difference_as_percent_of_the_mean_size": 6.0, "mean_absolute_difference_in_changes_between_members_as_percent_of_their_mean_size": 3.3}, "PBEsol against r²SCAN+rVV10": {"on_each_member's_sign": {"agree": 7, "disagree": 0}, "on_each_pair's_order": {"agree": 16, "disagree": 0, "too_close_to_tell": 5}, "mean_difference": -33.1, "mean_absolute_difference_as_percent_of_the_mean_size": 21.7, "mean_absolute_difference_in_changes_between_members_as_percent_of_their_mean_size": 23.0}, "LDA against r²SCAN+rVV10": {"on_each_member's_sign": {"agree": 7, "disagree": 0}, "on_each_pair's_order": {"agree": 16, "disagree": 0, "too_close_to_tell": 5}, "mean_difference": -37.1, "mean_absolute_difference_as_percent_of_the_mean_size": 24.3, "mean_absolute_difference_in_changes_between_members_as_percent_of_their_mean_size": 24.7}, "HSE06 against r²SCAN+rVV10": {"on_each_member's_sign": {"agree": 7, "disagree": 0}, "on_each_pair's_order": {"agree": 18, "disagree": 0, "too_close_to_tell": 3}, "mean_difference": -2.91, "mean_absolute_difference_as_percent_of_the_mean_size": 1.9, "mean_absolute_difference_in_changes_between_members_as_percent_of_their_mean_size": 8.0}}}, {"quantity": "the barrier on the lowest free path found, in meV per formula unit", "methods_and_checks": ["DFT, from structures that the learned potential PET-MAD proposed. Each semilocal functional has its own relaxations, and any other method is a single point on those of r²SCAN+rVV10. A barrier is its top over the starting state, so it leaves out the larger climb from any lower structure on the way. On a free path the rows of atoms needn't reverse in step, so its barrier depends on the cell's size. The main method is r²SCAN+rVV10. The other methods have only the saddle that is highest in the main one. Barriers have no measured values. The nearest checks against measurements follow, for r²SCAN+rVV10. The steepest slope of a uniform reversal's energy against its polarisation, in stress-free cells, against alloy films' coercive fields: 4.0 times as large on 9 values (mark 50%). This missed our marks. In clamped AlScN it's 6 times. Films switch by nuclei and moving walls. That slope's relative changes, against those of coercive fields: the changes are 39% off; 12 of 14 go the right way. This met our marks."], "members": [{"member": "in quasi-random arrangement 1", "r²SCAN+rVV10": 76.8, "r²SCAN": 74.0, "PBEsol": 73.8, "LDA": 76.4, "HSE06": 73.7}, {"member": "in quasi-random arrangement 2", "r²SCAN+rVV10": 75.7, "r²SCAN": 72.8, "PBEsol": 73.3, "LDA": 76.0, "HSE06": 72.6}, {"member": "in quasi-random arrangement 3", "r²SCAN+rVV10": 74.1, "r²SCAN": 71.3, "PBEsol": 71.5, "LDA": 74.0, "HSE06": 70.8}, {"member": "in quasi-random arrangement 4", "r²SCAN+rVV10": 73.2, "r²SCAN": 70.4, "PBEsol": 71.4, "LDA": 73.8, "HSE06": 70.4}, {"member": "filling adjacent basal planes in turn", "r²SCAN+rVV10": 78.5, "r²SCAN": 74.8, "PBEsol": 75.4, "LDA": 79.0, "HSE06": 73.9}, {"member": "confined to every second basal plane", "r²SCAN+rVV10": 81.3, "r²SCAN": 77.9, "PBEsol": 78.5, "LDA": 82.0, "HSE06": 77.3}, {"member": "filling whole columns along c", "r²SCAN+rVV10": 81.7, "r²SCAN": 79.0, "PBEsol": 78.4, "LDA": 81.2, "HSE06": 78.7}], "agreement": {"margin": 2.0, "all methods": {"on_each_member's_sign": {"agree": 7, "disagree": 0}, "on_each_pair's_order": {"agree": 14, "disagree": 0, "too_close_to_tell": 7}}, "r²SCAN against r²SCAN+rVV10": {"on_each_member's_sign": {"agree": 7, "disagree": 0}, "on_each_pair's_order": {"agree": 15, "disagree": 0, "too_close_to_tell": 6}, "mean_difference": -3.01, "mean_absolute_difference_as_percent_of_the_mean_size": 3.9, "mean_absolute_difference_in_changes_between_members_as_percent_of_their_mean_size": 10.1}, "PBEsol against r²SCAN+rVV10": {"on_each_member's_sign": {"agree": 7, "disagree": 0}, "on_each_pair's_order": {"agree": 15, "disagree": 0, "too_close_to_tell": 6}, "mean_difference": -2.71, "mean_absolute_difference_as_percent_of_the_mean_size": 3.5, "mean_absolute_difference_in_changes_between_members_as_percent_of_their_mean_size": 14.8}, "LDA against r²SCAN+rVV10": {"on_each_member's_sign": {"agree": 7, "disagree": 0}, "on_each_pair's_order": {"agree": 16, "disagree": 0, "too_close_to_tell": 5}, "mean_difference": 0.157, "mean_absolute_difference_as_percent_of_the_mean_size": 0.6, "mean_absolute_difference_in_changes_between_members_as_percent_of_their_mean_size": 14.5}, "HSE06 against r²SCAN+rVV10": {"on_each_member's_sign": {"agree": 7, "disagree": 0}, "on_each_pair's_order": {"agree": 15, "disagree": 0, "too_close_to_tell": 6}, "mean_difference": -3.41, "mean_absolute_difference_as_percent_of_the_mean_size": 4.4, "mean_absolute_difference_in_changes_between_members_as_percent_of_their_mean_size": 17.8}}}, {"quantity": "the polarisation that reverses by the layered hexagonal structure, in μC/cm²", "methods_and_checks": ["DFT, from structures that the learned potential PET-MAD proposed. Each semilocal functional has its own relaxations, and any other method is a single point on those of r²SCAN+rVV10. The nearest checks against measurements follow, for r²SCAN+rVV10. The polarisation, against the remanent one of AlScN, AlBN, AlYN, AlGdN, GaScN and ZnMgO films: 7% off on 15 values (mark 10%); the changes are 37% off; 6 of 6 go the right way. This met our marks."], "members": [{"member": "in quasi-random arrangement 1", "r²SCAN+rVV10": 123.4, "r²SCAN": 123.5, "PBEsol": 122.3, "LDA": 123.8}, {"member": "in quasi-random arrangement 2", "r²SCAN+rVV10": 123.7, "r²SCAN": 123.8, "PBEsol": 122.6, "LDA": 124.2}, {"member": "in quasi-random arrangement 3", "r²SCAN+rVV10": 124.0, "r²SCAN": 124.0, "PBEsol": 122.9, "LDA": 124.6}, {"member": "in quasi-random arrangement 4", "r²SCAN+rVV10": 123.4, "r²SCAN": 123.5, "PBEsol": 122.3, "LDA": 123.8}, {"member": "filling adjacent basal planes in turn", "r²SCAN+rVV10": 127.1, "r²SCAN": 126.9, "PBEsol": 125.7, "LDA": 127.7}, {"member": "confined to every second basal plane", "r²SCAN+rVV10": 124.4, "r²SCAN": 124.4, "PBEsol": 123.3, "LDA": 125.0}, {"member": "filling whole columns along c", "r²SCAN+rVV10": 122.4, "r²SCAN": 122.4, "PBEsol": 121.4, "LDA": 123.0}], "agreement": {"margin": 0.3, "all methods": {"on_each_member's_sign": {"agree": 7, "disagree": 0}, "on_each_pair's_order": {"agree": 17, "disagree": 0, "too_close_to_tell": 4}}, "r²SCAN against r²SCAN+rVV10": {"on_each_member's_sign": {"agree": 7, "disagree": 0}, "on_each_pair's_order": {"agree": 17, "disagree": 0, "too_close_to_tell": 4}, "mean_difference": 0.0143, "mean_absolute_difference_as_percent_of_the_mean_size": 0.1, "mean_absolute_difference_in_changes_between_members_as_percent_of_their_mean_size": 7.2}, "PBEsol against r²SCAN+rVV10": {"on_each_member's_sign": {"agree": 7, "disagree": 0}, "on_each_pair's_order": {"agree": 17, "disagree": 0, "too_close_to_tell": 4}, "mean_difference": -1.13, "mean_absolute_difference_as_percent_of_the_mean_size": 0.9, "mean_absolute_difference_in_changes_between_members_as_percent_of_their_mean_size": 7.2}, "LDA against r²SCAN+rVV10": {"on_each_member's_sign": {"agree": 7, "disagree": 0}, "on_each_pair's_order": {"agree": 17, "disagree": 0, "too_close_to_tell": 4}, "mean_difference": 0.529, "mean_absolute_difference_as_percent_of_the_mean_size": 0.4, "mean_absolute_difference_in_changes_between_members_as_percent_of_their_mean_size": 6.6}}}]}